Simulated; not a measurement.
{"formula": "Ba2Zn", "space_group": "I4/mmm", "property": "surface energy and work function", "of": {"face": "(1 0 3)", "termination": "Ba, with Zn at 0.39 Å beneath it as cut"}, "method": {"name": "r²SCAN+rVV10 on a slab", "program": "dft", "known_error": "In our r²SCAN tests, work functions were 0.2 eV too low on average and up to 0.7 (37 faces of 16 crystals), and five elements' mean surface energies within 21% of measurement; compounds' are untested."}, "notes": ["The surface stress is rough: in our test on one face of a metal, it went from 0.8 to 1.9 N/m with the mesh and the thickness.", "Layers, chains or molecules can stay where the learned potential left them, with forces under the limit, so the outer atoms' moves are unsure.", "The slab is bare and stoichiometric. A learned potential (PET-OMat) chose its cut and starting positions, from which r²SCAN+rVV10 relaxed it. A reconstruction may have been missed, and no other thickness was tried."], "values": {"surface_energy_J_per_m2": 0.52, "work_function_eV": 2.53, "tensile_surface_stress_averaged_over_directions_N_per_m": 0.1, "outer_atoms_move_out_from_slab_middle_A": {"Ba": -0.02}}, "structure": {"cell": {"a": 4.111, "c": 15.045}, "sites": [["Ba", "4e", 0, 0, 0.3744], ["Zn", "2a", 0, 0, 0]], "relaxed_in": "r²SCAN+rVV10", "starting_structure": "a calculated one from the Materials Project", "slab": {"atoms": 12, "thickness_A": 12.7, "surface_cell": {"a": 4.11, "b": 9.94, "gamma": 101.9}}}, "ground_state": {"method": "r²SCAN+rVV10", "program": "dft", "energy_above_hull_meV_per_atom": 0, "magnetic_order": "none"}, "notes_on_the_results": {"notes": ["The cut breaks 10.0 Ba–Zn (3.47 Å) and 7.5 Ba–Ba (3.78 to 4.11 Å) bonds per nm², for the two new faces together."]}, "run_times": {"this_property": ["The learned potential PET-OMat, first guess at the structure, which DFT may not use (3 atoms): 7 s on 4 vCPUs (Intel Xeon).", "The learned potential PET-OMat, screening and relaxations of candidate slabs, 3 runs (at most 96 atoms): from 15 s (1 face) to 65 s (13 faces) on 16 vCPUs, summing to 1.7 min.", "r²SCAN+rVV10 relaxation in a fixed cell (6 atoms, 81 k-points, cell with vacuum, 3 steps): 22 s on 4 vCPUs (AMD EPYC).", "r²SCAN+rVV10 relaxation in a fixed cell, 3 runs (cell with vacuum): from 24 s (12 atoms, 36 k-points, 4 steps) to 83 s (24 atoms, 27 k-points, 8 steps) on 16 vCPUs (AMD EPYC), summing to 2.3 min.", "r²SCAN+rVV10 single point, 4 runs: from 20 s (6 atoms, 196 k-points, cell with vacuum) to 67 s (3 atoms, 1,764 k-points) on 4 vCPUs (AMD EPYC), summing to 3.1 min.", "r²SCAN+rVV10 single point, 4 runs: from 18 s (12 atoms, 98 k-points, cell with vacuum) to 59 s (24 atoms, 56 k-points, cell with vacuum) on 16 vCPUs (AMD EPYC), summing to 2.0 min.", "Together these used 1.9 vCPU-hours.", "These runs were for 4 cuts of its faces together."]}}